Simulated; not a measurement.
{"formula": "Hf2CoSi2", "space_group": "P4/mbm", "property": "altermagnetism and spin splitting", "method": {"name": "r²SCAN", "program": "dft", "known_error": "Its classing of a given order agreed with a second analysis for all 137 antiferromagnets in our tests, so it is as sure as the calculated order and structure."}, "notes": ["In the calculated order, spins are opposed in all of the Co–Co pairs at 4.11 Å and in none at 4.33 Å. The real crystal's pattern can be another.", "The values leave out spin–orbit coupling.", "The remaining notes are on the crystal's structure and ground state.", "r²SCAN puts the magnetic metals Cr, Fe and Co too low in energy beside many of their compounds, so one that has been made can seem unstable, most of all where that element is among its competing phases.", "r²SCAN can give a metal moments that are too large, or that the real one lacks, and can choose the wrong order."], "structure": {"cell": {"a": 6.119, "c": 4.114}, "sites": [["Hf", "4g", 0.1711, 0.6711, 0], ["Co", "2b", 0, 0, 0.5], ["Si", "4h", 0.362, 0.862, 0.5]], "relaxed_in": "r²SCAN", "starting_structure": "a calculated one from the Alexandria database"}, "values": {"is_altermagnet": false, "largest_spin_moment_within_a_sphere_μB": 0.77}, "ground_state": {"method": "r²SCAN", "program": "dft", "energy_above_hull_meV_per_atom": 96, "magnetic_order": "antiferromagnetic"}, "notes_on_the_results": {"notes": ["It isn't an altermagnet, since a translation takes one spin's atoms to the other's, which makes the two spins' bands the same at every k-point. None of the orders that were searched is one.", "The remaining notes are on the crystal's structure and ground state.", "The crystal lies 96 meV per atom above another structure of this formula, one built by analogy with a form of Zr₂CoSi₂, in space group C2/m."]}}